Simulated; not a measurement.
{"formula": "Dy2Zn17", "space_group": "P6_3/mmc", "property": "Bader charges", "method": {"name": "r²SCAN, with Bader's analysis of the density", "program": "our DFT code", "known_error": "In our tests on ten compounds of lanthanides with 4f in the core, our DFT code's charge on the lanthanide was 0.03 to 0.08 e higher than VASP's, and no other element's differed by more."}, "notes": ["Sites are numbered by element in the order of the structure's list, and are given only where an element's atoms differ by 0.05 e or more.", "A Bader charge is not an oxidation state: in a salt it's usually smaller, and in an alloy it also counts how the atoms share the space.", "Our own script averages the atoms' charges, and gives any maximum of the density on a bond between two like atoms of a non-metal or metalloid to those atoms.", "Electrons between the atoms, as in an electride, count as an atom's unless the density has a maximum there.", "The remaining notes are on the crystal's structure and ground state.", "Dy is calculated as trivalent, with its 4f electrons held in the core, so their moment and levels are left out. Its PAW file is pslibrary's, regenerated with an added f projector that was set by agreement with VASP."], "structure": {"cell": {"a": 8.845, "c": 8.627}, "sites": [["Dy", "2b", 0, 0, 0.25], ["Dy", "2c", "1/3", "2/3", 0.25], ["Zn", "4f", "1/3", "2/3", 0.6012], ["Zn", "6g", 0.5, 0, 0], ["Zn", "12j", 0.3684, 0.0392, 0.25], ["Zn", "12k", 0.1621, 0.3242, 0.02]], "relaxed_in": "r²SCAN", "starting_structure": "a calculated one from the Materials Project"}, "values": {"mean_charges_e": {"Dy": 1.52, "Zn": -0.18}, "charges_of_unlike_sites_e": {"Zn1": -0.12, "Zn2": -0.16, "Zn3": -0.18, "Zn4": -0.2}, "mean_basin_volumes_Å3": {"Dy": 17.5, "Zn": 15.1}}, "ground_state": {"method": "r²SCAN", "program": "our DFT code", "energy_above_hull_meV_per_atom": 0, "magnetic_order_without_4f_moments": "none"}, "run_times": {"this_property": ["Our DFT code, r²SCAN single point with Bader charges (38 atoms, 6×6×6 k-mesh): 57 s on 16 vCPUs (Intel Xeon)."]}}